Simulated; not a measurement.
{"formula": "RhTe5", "space_group": "Cmmm", "property": "orbital make-up of the electronic states", "method": {"name": "r²SCAN+rVV10, with Löwdin's projections of the states", "program": "our DFT code", "known_error": "In our tests on 61 crystals, our DFT code and VASP agreed within 0.05 eV on a centre and 1 point on a share nine times in ten, but another choice of orbitals often changes a share by 10 to 60% of itself, and typically moves a centre by 0.1 eV, or by 0.3 for an early metal's d and 0.7 for a metal's p."}, "notes": ["Our DFT code projects the states on free atoms' orbitals, made orthogonal by Löwdin's method, and our own script averages over energy, so counts and shares are approximate.", "A shell's centre is the mean energy of the middle 80% of its filled states, over all its element's atoms, and its marks are the means around their 10% and 90% points. Its count includes its share of the bonds, so a formally empty shell has one too.", "Energies are from the Fermi level, and states are counted down to −12 eV, or −17 for Te 5s and Te 5p. A shell may have gaps between its marks, so its centre is a mean and needn't be a level. Weight in a distant band can pull a mark far out, and the centre too.", "Densities of states are of both spins, and are converged to about 5%, except beside narrow peaks and in dips. Those at the Fermi level are averaged over about 0.1 eV, so beside a steep edge they take in its tail.", "The rest of the states lies in shells that aren't named, such as most elements' outer s, or in no orbital, as between the atoms. Most metals' empty p shells aren't projected on, so their neighbours' counts and shares take in part of that weight.", "These states are calculated without spin–orbit coupling, which would split Te 5p."], "values": {"filled_shells": {"Rh 4d": {"electrons_per_atom": 8.4, "centre_eV": -2.3, "lower_mark_eV": -4.4, "upper_mark_eV": -0.9}, "Te 5s": {"electrons_per_atom": 1.9, "centre_eV": -11.59, "lower_mark_eV": -13.5, "upper_mark_eV": -6.7}, "Te 5p": {"electrons_per_atom": 4.0, "centre_eV": -3.42, "lower_mark_eV": -6.7, "upper_mark_eV": -0.9}}, "states_at_the_fermi_level_per_eV_per_atom": 0.37, "mean_states_per_eV_per_atom_in_ranges_from_the_fermi_level": {"−1.5 to 0 eV": 0.7, "−0.3 to 0 eV": 0.38, "0 to 0.3 eV": 0.36, "0 to 1.5 eV": 0.45}, "shares_at_the_fermi_level_percent": {"Te 5p": 72, "Rh 4d": 18, "Te 5s": 6, "the rest": 5}, "states_at_the_fermi_level_per_eV_per_atom_of_its_element": {"Rh 4d": 0.4, "Te 5s": 0.025, "Te 5p": 0.32}}, "structure": {"cell": {"a": 4.037, "b": 14.659, "c": 5.876}, "sites": [["Rh", "2a", 0, 0, 0], ["Te", "2d", 0, 0, 0.5], ["Te", "4i", 0, 0.3813, 0], ["Te", "4j", 0, 0.3462, 0.5]], "relaxed_in": "r²SCAN+rVV10", "starting_structure": "a calculated one from the Alexandria database"}, "ground_state": {"method": "r²SCAN+rVV10", "program": "our DFT code", "energy_above_hull_meV_per_atom": 135, "magnetic_order": "none"}, "notes_on_the_results": {"notes": ["Within 1.5 eV of the Fermi level the density of states, per eV and atom and averaged over about 0.1 eV, is highest (1.09) at −1.05 eV. Within 1.5 eV of the Fermi level it is lowest (0.31) at +0.25 eV."]}, "run_times": {"this_property": ["Our DFT code, r²SCAN+rVV10 single point with density of states (6 atoms, 486 k-points, 3,179-point k-mesh for the density of states): 63 s on 16 vCPUs (Intel Xeon)."]}}